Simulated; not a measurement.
{"series": "Ions by the loss of OMe from InMe₃₋ₙ(OMe)ₙ, in the gas", "what_changes": "the number of Me ligands that OMe replaces, n", "about": "These values are gathered from the members' own records, and the series may have further members that aren't given here. A pair of members is compared in the methods that have both. The methods disagree on it if two put it in opposite orders, each by more than any stated margin, and it's otherwise too close to tell if one is within that margin. Signs are counted likewise. A percentage is null where the mean size is within the margin. Agreement between methods doesn't show that they're right.", "quantities": [{"quantity": "the threshold at 0 K of dissociative attachment, with the electron on what is lost, in eV", "methods_and_checks": ["A threshold is the least energy that an electron has to bring for the parts at rest, with no barrier or resonance calculated, and a negative one means that the step gives out energy. Single points in PySCF, in a triple-zeta basis with diffuse functions (quadruple zeta for CCSD(T)), on ωB97X-D3(BJ) structures, with a shared spin–orbit shift and, unless the value is vertical, zero-point energy. A member may never have been made. Each ion has the lowest form that any start reached. Other isomers weren't searched for, and may lie lower. Thresholds of attachment aren't checked against measurements."], "members": [{"member": "e⁻ + InMe2(OMe) → InMe2 + OCH3⁻", "ωB97M-V": 1.89, "PBE0-D3(BJ)": 1.79, "r²SCAN-D4": 1.77, "B2GP-PLYP-D3(BJ)": 1.9, "CCSD(T)": 1.94}, {"member": "e⁻ + InMe(OMe)2 → InMe(OMe) + OCH3⁻", "ωB97M-V": 1.59, "PBE0-D3(BJ)": 1.48, "r²SCAN-D4": 1.41, "B2GP-PLYP-D3(BJ)": 1.58, "CCSD(T)": 1.65}, {"member": "e⁻ + In(OMe)3 → In(OMe)2 + OCH3⁻", "ωB97M-V": 1.33, "PBE0-D3(BJ)": 1.19, "r²SCAN-D4": 1.11, "B2GP-PLYP-D3(BJ)": 1.33, "CCSD(T)": 1.43}], "agreement": {"margin": 0.05, "all methods": {"on_each_member's_sign": {"agree": 3, "disagree": 0}, "on_each_pair's_order": {"agree": 3, "disagree": 0}}, "PBE0-D3(BJ) against ωB97M-V": {"on_each_member's_sign": {"agree": 3, "disagree": 0}, "on_each_pair's_order": {"agree": 3, "disagree": 0}, "mean_difference": -0.117, "mean_absolute_difference_as_percent_of_the_mean_size": 7.3, "mean_absolute_difference_in_changes_between_members_as_percent_of_their_mean_size": 7.1}, "r²SCAN-D4 against ωB97M-V": {"on_each_member's_sign": {"agree": 3, "disagree": 0}, "on_each_pair's_order": {"agree": 3, "disagree": 0}, "mean_difference": -0.173, "mean_absolute_difference_as_percent_of_the_mean_size": 10.8, "mean_absolute_difference_in_changes_between_members_as_percent_of_their_mean_size": 17.9}, "B2GP-PLYP-D3(BJ) against ωB97M-V": {"on_each_member's_sign": {"agree": 3, "disagree": 0}, "on_each_pair's_order": {"agree": 3, "disagree": 0}, "mean_difference": 0.0, "mean_absolute_difference_as_percent_of_the_mean_size": 0.4, "mean_absolute_difference_in_changes_between_members_as_percent_of_their_mean_size": 3.6}, "CCSD(T) against ωB97M-V": {"on_each_member's_sign": {"agree": 3, "disagree": 0}, "on_each_pair's_order": {"agree": 3, "disagree": 0}, "mean_difference": 0.07, "mean_absolute_difference_as_percent_of_the_mean_size": 4.4, "mean_absolute_difference_in_changes_between_members_as_percent_of_their_mean_size": 8.9}}}, {"quantity": "the threshold at 0 K of dissociative ionisation, in eV", "methods_and_checks": ["A threshold is the least energy that an electron has to bring for the parts at rest, with no barrier or resonance calculated, and a negative one means that the step gives out energy. Single points in PySCF, in a triple-zeta basis with diffuse functions (quadruple zeta for CCSD(T)), on ωB97X-D3(BJ) structures, with a shared spin–orbit shift and, unless the value is vertical, zero-point energy. A member may never have been made. Each ion has the lowest form that any start reached. Other isomers weren't searched for, and may lie lower. The check that follows covers only the members that are marked as within it. On 16 measured thresholds of dissociative ionisation (of halomethanes, three hydrides and three carbonyls), ωB97M-V is off by a mean of 0.25 eV (2.1%), which passes the limit of 3% that was set beforehand, as do its trends."], "members": [{"member": "e⁻ + InMe2(OMe) → InMe2⁺ + OCH3 + 2 e⁻", "ωB97M-V": 9.17, "PBE0-D3(BJ)": 8.98, "r²SCAN-D4": 9.05, "B2GP-PLYP-D3(BJ)": 9.18, "CCSD(T)": 9.34}, {"member": "e⁻ + InMe(OMe)2 → InMe(OMe)⁺ + OCH3 + 2 e⁻", "ωB97M-V": 9.63, "PBE0-D3(BJ)": 9.44, "r²SCAN-D4": 9.47, "B2GP-PLYP-D3(BJ)": 9.62, "CCSD(T)": 9.79}, {"member": "e⁻ + In(OMe)3 → In(OMe)2⁺ + OCH3 + 2 e⁻", "ωB97M-V": 10.22, "PBE0-D3(BJ)": 10.01, "r²SCAN-D4": 10.01, "B2GP-PLYP-D3(BJ)": 10.2, "CCSD(T)": 10.36}], "agreement": {"margin": 0.05, "all methods": {"on_each_member's_sign": {"agree": 3, "disagree": 0}, "on_each_pair's_order": {"agree": 3, "disagree": 0}}, "PBE0-D3(BJ) against ωB97M-V": {"on_each_member's_sign": {"agree": 3, "disagree": 0}, "on_each_pair's_order": {"agree": 3, "disagree": 0}, "mean_difference": -0.197, "mean_absolute_difference_as_percent_of_the_mean_size": 2.0, "mean_absolute_difference_in_changes_between_members_as_percent_of_their_mean_size": 1.9}, "r²SCAN-D4 against ωB97M-V": {"on_each_member's_sign": {"agree": 3, "disagree": 0}, "on_each_pair's_order": {"agree": 3, "disagree": 0}, "mean_difference": -0.163, "mean_absolute_difference_as_percent_of_the_mean_size": 1.7, "mean_absolute_difference_in_changes_between_members_as_percent_of_their_mean_size": 8.6}, "B2GP-PLYP-D3(BJ) against ωB97M-V": {"on_each_member's_sign": {"agree": 3, "disagree": 0}, "on_each_pair's_order": {"agree": 3, "disagree": 0}, "mean_difference": -0.00667, "mean_absolute_difference_as_percent_of_the_mean_size": 0.1, "mean_absolute_difference_in_changes_between_members_as_percent_of_their_mean_size": 2.9}, "CCSD(T) against ωB97M-V": {"on_each_member's_sign": {"agree": 3, "disagree": 0}, "on_each_pair's_order": {"agree": 3, "disagree": 0}, "mean_difference": 0.157, "mean_absolute_difference_as_percent_of_the_mean_size": 1.6, "mean_absolute_difference_in_changes_between_members_as_percent_of_their_mean_size": 2.9}}}, {"quantity": "the threshold at 0 K of dissociative attachment, with the electron on what remains, in eV", "methods_and_checks": ["A threshold is the least energy that an electron has to bring for the parts at rest, with no barrier or resonance calculated, and a negative one means that the step gives out energy. Single points in PySCF, in a triple-zeta basis with diffuse functions (quadruple zeta for CCSD(T)), on ωB97X-D3(BJ) structures, with a shared spin–orbit shift and, unless the value is vertical, zero-point energy. A member may never have been made. Each ion has the lowest form that any start reached. Other isomers weren't searched for, and may lie lower. Thresholds of attachment aren't checked against measurements."], "members": [{"member": "e⁻ + InMe2(OMe) → InMe2⁻ + OCH3", "ωB97M-V": 2.12, "PBE0-D3(BJ)": 2.01, "r²SCAN-D4": 1.99, "B2GP-PLYP-D3(BJ)": 2.16, "CCSD(T)": 2.16}, {"member": "e⁻ + InMe(OMe)2 → InMe(OMe)⁻ + OCH3", "ωB97M-V": 1.32, "PBE0-D3(BJ)": 1.22, "r²SCAN-D4": 1.18, "B2GP-PLYP-D3(BJ)": 1.38, "CCSD(T)": 1.41}, {"member": "e⁻ + In(OMe)3 → In(OMe)2⁻ + OCH3", "ωB97M-V": 0.21, "PBE0-D3(BJ)": 0.12, "r²SCAN-D4": 0.08, "B2GP-PLYP-D3(BJ)": 0.27, "CCSD(T)": 0.34}], "agreement": {"margin": 0.05, "all methods": {"on_each_member's_sign": {"agree": 3, "disagree": 0}, "on_each_pair's_order": {"agree": 3, "disagree": 0}}, "PBE0-D3(BJ) against ωB97M-V": {"on_each_member's_sign": {"agree": 3, "disagree": 0}, "on_each_pair's_order": {"agree": 3, "disagree": 0}, "mean_difference": -0.1, "mean_absolute_difference_as_percent_of_the_mean_size": 8.2, "mean_absolute_difference_in_changes_between_members_as_percent_of_their_mean_size": 1.0}, "r²SCAN-D4 against ωB97M-V": {"on_each_member's_sign": {"agree": 3, "disagree": 0}, "on_each_pair's_order": {"agree": 3, "disagree": 0}, "mean_difference": -0.133, "mean_absolute_difference_as_percent_of_the_mean_size": 11.0, "mean_absolute_difference_in_changes_between_members_as_percent_of_their_mean_size": 0.5}, "B2GP-PLYP-D3(BJ) against ωB97M-V": {"on_each_member's_sign": {"agree": 3, "disagree": 0}, "on_each_pair's_order": {"agree": 3, "disagree": 0}, "mean_difference": 0.0533, "mean_absolute_difference_as_percent_of_the_mean_size": 4.4, "mean_absolute_difference_in_changes_between_members_as_percent_of_their_mean_size": 1.0}, "CCSD(T) against ωB97M-V": {"on_each_member's_sign": {"agree": 3, "disagree": 0}, "on_each_pair's_order": {"agree": 3, "disagree": 0}, "mean_difference": 0.0867, "mean_absolute_difference_as_percent_of_the_mean_size": 7.1, "mean_absolute_difference_in_changes_between_members_as_percent_of_their_mean_size": 4.7}}}]}